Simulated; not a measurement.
{"material": "amorphous HfO₂", "defect": "B in place of Hf", "method": "These results are calculated by density functional theory, in the hybrid HSE06 unless a key names another functional. The film is modelled by 6 periodic cells, with no surface, which were chosen from 12 for a low energy and a wide gap. First the learned potential PET-MAD-S 1.6 quenched them from the melt at about 70 K/ps, with springs to keep hot anions from pairing. r²SCAN then aged each by keeping whichever of over 100 local disturbances lowered it, and r²SCAN+rVV10 relaxed it to zero stress. Plain r²SCAN then relaxed its atoms once more. Each site is a random Hf atom of a cell. The film only relaxes about the defect, and isn't melted or annealed with it, so an impurity that was there during growth may be bonded otherwise. Our plane-wave PAW DFT code relaxed each charge at fixed volume and spin, first in r²SCAN (500 eV) from distorted starts and from the neighbouring charges' structures, and then in HSE06 (450 eV) from the best of those, at Γ. Spin–orbit coupling and zero-point motion are left out. Charged cells have Kumagai and Oba's correction, and vertical levels that of Gake et al., both in our own code, with the film's dielectric constants from perturbation theory in r²SCAN, at Γ in one to three of its cells.", "known_error": "In our tests, mostly on vacancies, H and main-group guests in oxides and nitrides, a site's thermodynamic level in HSE06 moved by 0.05 eV in VASP at the same structures (root mean square), by 0.2 in a cell four times as large, and by 0.2 with 60% more starts, which moved a mean of six sites by 0.1. Most hardly moved, and a few by 1 eV or more. Those starts moved HSE06's vertical levels by 0.4 eV, and formation energies in both HSE06 and r²SCAN by 0.2, apart from two sites in Si₃N₄. Where we compared them, HSE06's gaps of such cells lay from about 1.5 eV under measured ones (SiO₂ and AlN) to about 1 over (Nb₂O₅), so whether a level near an edge is in a real film's gap isn't settled.", "check_against_measurements": "In HSE06, eleven vertical levels in amorphous oxides were 0.9 eV from measured absorption, photoemission and detrapping energies (root mean square), which misses our bar of 0.6, though an absorption also has the attraction that these leave out. The error in a change was 1.2 eV, against 2.1 for predicting none. HSE06's thermodynamic levels in two silicate glasses failed against redox potentials in melts: under 80% of pairs were in order, and changes were worse than predicting none. A melt compensates each charge and these cells don't, and the errors follow the defect's charge, by about 1 eV for each unit.", "definitions": "A level is the Fermi level at which two relaxed charges are equal in energy, whatever barrier lies between them. A vertical level keeps the atoms of its first charge, and has no attraction between electron and hole. Each method's edges are its own highest filled and lowest empty levels of the same cell with nothing added. They can be tail states, and they and the film's own traps can lie on the miscoordinated atoms that a fast quench leaves. U is the level at which a charge gains an electron less that at which it loses one. It is given only at sites where every carrier is on or beside the defect, and the spin on the B changes in both steps with no bond between anions made or broken, so its mean needn't be the difference of the mean levels. A carrier counts as spread if under about half of it lies in a sphere of 15 atoms' volume. So small a cell can't hold a shallow, hydrogen-like state. A state with no unpaired electron is spin-restricted. Each method has its own state of each charge, which is the lowest that it found, except that one with a spread carrier has to be 0.7 eV lower to count, and one with a carrier trapped elsewhere 0.5 eV. Charges that weren't tried can be lower, as the film itself can trap further carriers. A bond is any contact within 0.45 Å of the covalent radii's sum that no third atom bridges at over 80°. Formation energies have the Fermi level at the method's own valence edge, and exchange atoms with α-rhombohedral B and hcp Hf. They leave out what the glass itself gained, where undoing the defect shows a gain. If the B held all the change, its formal valence would be the charge plus 4. An atom's spin or share is that in its Voronoi cell.", "charges_tried": ["0", "−1"], "site": "4 of 6", "place_angstrom": [0.75, 5.02, 8.54], "bonds_of_the_Hf_that_was_there_in_r2scan": "O at 2.00, O at 2.01, O at 2.06, O at 2.12, O at 2.19, O at 2.32 Å", "the_host_cells_atoms_by_number_of_bonds_in_r2scan": {"Hf": {"5": 1, "6": 12, "7": 23}, "O": {"2": 1, "3": 48, "4": 23}}, "structure_before_relaxing_made_from_the_r2scan_host": {"lattice_angstrom": [[10.731, 0.354, -0.204], [0.352, 11.184, -0.263], [-0.196, -0.263, 11.079]], "positions_angstrom": {"Hf1": [8.15, 4.39, 10.36], "Hf2": [6.52, 8.17, 0.96], "Hf3": [5.05, 9.75, 4.28], "Hf4": [5.68, 4.62, 1.51], "Hf5": [9.13, 2.59, 6.93], "Hf6": [9.93, 0.0, 9.22], "Hf7": [9.82, 0.9, 3.98], "Hf8": [9.76, 9.43, 1.29], "Hf9": [4.0, 7.22, 2.78], "Hf10": [4.37, 0.43, 7.4], "Hf11": [1.1, 4.89, 3.71], "Hf12": [6.21, 9.71, 9.57], "Hf13": [2.88, 9.16, 7.96], "Hf14": [6.88, 1.65, 9.15], "Hf15": [8.8, 4.62, 2.67], "Hf16": [2.84, 2.95, 1.49], "Hf17": [4.22, 3.53, 9.6], "Hf18": [8.93, 1.56, 1.19], "Hf19": [5.09, 0.73, 1.25], "Hf20": [7.72, 10.66, 6.11], "Hf21": [0.79, 6.07, 0.69], "Hf22": [3.02, 6.62, 5.92], "Hf23": [1.5, 8.84, 3.81], "Hf24": [3.48, 6.77, 10.52], "Hf25": [1.32, 0.41, 6.57], "Hf26": [8.81, 7.66, 9.38], "Hf27": [3.44, 3.35, 5.3], "Hf28": [8.58, 8.11, 4.08], "Hf29": [6.67, 1.88, 3.67], "Hf30": [6.2, 4.93, 4.94], "Hf31": [9.03, 5.56, 6.01], "Hf32": [1.25, 0.03, 1.23], "Hf33": [10.7, 8.42, 6.75], "Hf34": [1.67, 1.64, 9.66], "Hf35": [5.88, 6.75, 8.15], "O36": [5.63, 9.95, 0.49], "O37": [5.1, 6.67, 1.01], "O38": [7.47, 6.11, 9.5], "O39": [10.81, 1.42, 2.28], "O40": [2.19, 3.48, 8.79], "O41": [7.95, 0.95, 5.09], "O42": [9.07, 11.05, 2.36], "O43": [10.54, 1.93, 5.62], "O44": [8.76, 2.49, 3.21], "O45": [7.03, 6.04, 6.59], "O46": [2.13, 6.72, 3.82], "O47": [0.91, 9.97, 7.49], "O48": [4.83, 2.74, 2.04], "O49": [7.5, 5.55, 1.09], "O50": [7.88, 6.13, 4.14], "O51": [3.53, 10.28, 5.97], "O52": [2.49, 0.38, 8.3], "O53": [5.38, 7.78, 9.98], "O54": [5.5, 0.1, 5.78], "O55": [1.67, 4.58, 1.75], "O56": [1.22, 2.21, 0.44], "O57": [6.34, -0.13, 8.14], "O58": [2.55, 7.16, 1.2], "O59": [5.06, 2.26, 8.2], "O60": [8.18, 8.28, 2.1], "O61": [4.12, 7.58, 7.42], "O62": [6.98, 1.55, 1.65], "O63": [10.22, 4.3, 7.11], "O64": [2.44, 3.2, 3.6], "O65": [2.91, 1.73, 6.24], "O66": [9.73, 9.28, 8.5], "O67": [1.78, 5.71, 10.11], "O68": [10.23, 11.03, 0.0], "O69": [3.05, 0.75, 1.72], "O70": [9.72, 6.76, 7.74], "O71": [7.91, 3.78, 5.74], "O72": [10.1, 5.19, 10.02], "O73": [3.5, 1.85, 10.62], "O74": [8.49, 0.78, 7.7], "O75": [9.36, 9.54, 5.64], "O76": [4.84, 5.41, 3.28], "O77": [4.58, 10.01, 8.48], "O78": [1.73, 8.3, 5.84], "O79": [1.09, 10.66, 4.57], "O80": [3.34, 9.27, 3.18], "O81": [6.86, 3.97, 3.11], "O82": [3.91, 4.5, 0.41], "O83": [5.89, 0.49, 10.49], "O84": [5.64, 8.46, 2.71], "O85": [1.08, 9.51, 1.84], "O86": [5.39, 2.95, 4.89], "O87": [10.1, 4.61, 4.29], "O88": [6.19, 3.38, 10.49], "O89": [7.15, 8.39, 8.21], "O90": [10.33, 7.99, -0.09], "O91": [2.65, 8.36, 9.71], "O92": [4.42, 7.64, 4.81], "O93": [6.98, 9.12, 4.89], "O94": [10.78, 1.75, 8.21], "O95": [1.06, -0.29, 10.27], "O96": [4.49, 5.06, 6.08], "O97": [8.91, 12.51, 9.95], "O98": [8.02, 9.16, -0.31], "O99": [4.52, 5.47, 9.13], "O100": [-0.42, 8.39, 3.39], "O101": [1.52, 6.6, 7.56], "O102": [5.43, 0.21, 3.24], "O103": [2.0, 4.79, 5.6], "O104": [8.94, 3.34, 11.97], "O105": [10.29, 6.02, 2.15], "O106": [8.04, 3.32, 8.59], "O107": [10.03, 7.14, 5.25], "B108": [0.75, 5.02, 8.54]}}, "gap_in_hse06_ev": 5.55, "gap_in_r2scan_ev": 4.42, "levels": [{"charges": "0/−1", "above_valence_edge_in_hse06_ev": 1.01, "below_conduction_edge_in_hse06_ev": 4.54, "above_valence_edge_in_r2scan_ev": 0.37, "notes_on_hse06": ["Here the spin changes on the atoms beside the B, and hardly on the B itself."]}], "vertical_levels": [{"from_charge": "0", "to_charge": "−1", "above_valence_edge_in_hse06_ev": 2.58, "below_conduction_edge_in_hse06_ev": 2.97}], "states_in_hse06": [{"charge": "0", "unpaired_electrons": 1, "carriers": "on or beside the defect", "lowest_of_the_charges_tried_at_fermi_levels": "below 1.01 eV", "formation_energy_in_r2scan_ev": 6.2, "bonds_of_the_added_B": "O at 1.36, O at 1.36, O at 1.38 Å", "atoms_with_most_spin": [{"atom": "O101", "spin": 0.77, "from_the_added_atom_angstrom": 1.4, "bonds": "B at 1.38, Hf at 2.44 Å"}, {"atom": "O103", "spin": 0.12, "from_the_added_atom_angstrom": 3.3, "bonds": "Hf at 2.05, Hf at 2.08, Hf at 2.11 Å"}], "other_minima": [{"uncorrected_energy_over_this_in_hse06_ev": -0.23, "unpaired_electrons": 1, "carriers": "some trapped elsewhere in the film"}], "unpaired_electrons_tried_in_either_method": [1], "starts": {"HSE06": 4, "r²SCAN": 9}, "largest_force_ev_per_angstrom": 0.011, "relaxed_positions_of_atoms_that_moved_over_0.15_angstrom": {"Hf5": [9.19, 2.74, 7.03], "Hf17": [4.39, 3.45, 9.69], "Hf22": [3.2, 6.59, 5.86], "Hf26": [8.9, 7.49, 9.45], "Hf33": [10.52, 8.55, 6.78], "O67": [1.74, 5.48, 9.94], "O70": [9.63, 6.94, 7.65], "O72": [9.74, 5.54, 10.23], "O78": [1.73, 8.02, 6.26], "O79": [1.0, 10.6, 4.67], "O90": [10.5, 8.13, -0.09], "O91": [2.47, 8.13, 9.5], "O101": [1.89, 5.6, 7.67], "B108": [1.92, 4.79, 8.78]}}, {"charge": "−1", "unpaired_electrons": 0, "lowest_of_the_charges_tried_at_fermi_levels": "above 1.01 eV", "formation_energy_in_r2scan_ev": 6.58, "correction_included_in_hse06_ev": 0.46, "bonds_of_the_added_B": "O at 1.32, O at 1.40, O at 1.42 Å", "unpaired_electrons_tried_in_either_method": [0], "starts": {"HSE06": 1, "r²SCAN": 7}, "largest_force_ev_per_angstrom": 0.018, "relaxed_positions_of_atoms_that_moved_over_0.15_angstrom": {"Hf5": [9.16, 2.72, 7.0], "Hf26": [8.9, 7.51, 9.46], "Hf33": [10.53, 8.54, 6.78], "O40": [2.33, 3.62, 8.78], "O52": [2.49, 0.61, 8.29], "O67": [1.74, 5.53, 9.99], "O70": [9.6, 6.95, 7.65], "O72": [9.73, 5.56, 10.22], "O78": [1.71, 8.08, 6.15], "O90": [10.5, 8.16, -0.09], "O91": [2.51, 8.23, 9.57], "O101": [2.07, 5.81, 7.69], "O103": [2.09, 4.75, 5.38], "B108": [1.97, 4.99, 8.72]}}]}